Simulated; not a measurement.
{"formula": "KAg2YBr6", "space_group": "R3", "property": "Bader charges", "method": {"name": "r²SCAN+rVV10, with Bader's analysis of the density", "program": "our DFT code", "known_error": "In our tests on over 100 crystals, our DFT code's and VASP's mean charges of an element differed by 0.01 e in the median, and by about 0.3 e at most, in perchlorates, where our DFT code's match a calculation with all the electrons."}, "notes": ["A Bader charge is not an oxidation state: in a salt it's usually smaller, and in an alloy it also counts how the atoms share the space.", "Our own script averages the atoms' charges, and gives any maximum of the density on a bond between two like atoms of a non-metal or metalloid to those atoms.", "The remaining notes are on the crystal's structure and ground state.", "r²SCAN+rVV10 puts Cu's and Ag's filled d levels too high, so such a compound's gap is typically 1 to 2 eV too narrow, and can close."], "values": {"mean_charges_e": {"K": 0.85, "Ag": 0.53, "Y": 2.1, "Br": -0.67}, "mean_basin_volumes_Å3": {"K": 21.2, "Ag": 20.5, "Y": 14.9, "Br": 37.4}}, "structure": {"cell": {"a": 7.262, "c": 20.064}, "sites": [["K", "3a", 0, 0, 0], ["Ag", "3a", 0, 0, 0.1858], ["Ag", "3a", 0, 0, 0.7022], ["Y", "3a", 0, 0, 0.5162], ["Br", "9b", 0.0033, 0.3307, 0.4424], ["Br", "9b", 0.0668, 0.7249, 0.2705]], "relaxed_in": "r²SCAN+rVV10", "starting_structure": "a calculated one from the Alexandria database"}, "ground_state": {"method": "r²SCAN+rVV10", "program": "our DFT code", "energy_above_hull_meV_per_atom": 41, "magnetic_order": "none"}, "run_times": {"this_property": ["Our DFT code, r²SCAN+rVV10 single point with Bader charges (10 atoms, 5×5×5 k-mesh): 66 s on 4 vCPUs (Intel Xeon)."]}}